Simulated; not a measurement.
{"material": "amorphous SiO₂/largely crystalline HfO₂ with an oxide layer of 50% Po and 50% Ta", "family": "dipole layers between amorphous silica and largely crystalline hafnia", "design": {"dopant": "Po", "codopant": "Ta", "share": 50}, "added_cations_1e14_per_cm2": {"Po": 3.63, "Ta": 3.63}, "method": "Learned potentials made this structure. NEP89 quenched the two films, and PET-MAD relaxed them, and then, with every mass set to 25 u, melted the middle of the stack at 5000 K, held it at 3200 K for 4.5 ps, cooled it to 1400 K in 9 ps and then to 100 K, and relaxed it. r²SCAN at 500 eV (PAW, Γ point, dipole correction) then relaxed it for up to 12 steps, towards 0.12 eV/Å. Atoms tagged 0 stayed where the potentials put them, and those tagged 2 moved as one body. The undoped stacks' and crystalline oxides' values were calculated beforehand in the DFT code, with the same PAW files. A threshold shift is the vacuum step of a blank, which is the same stack with a layer of HfO₂, less this stack's.", "check_against_measurements": "This method missed its check: for six elements, differences between mean shifts were 0.32 V off, where 0.25 was allowed and predicting no change gives 0.44. That supports a large change's direction, and not its size. The other quantities are unchecked. No measured shift was compared for Po.", "limits": "There is no silicon channel, gate metal or fixed charge, and the layer was put at the interface by hand. The potentials have no explicit long-range electrostatics. PET-MAD's energies favour large dipoles more than r²SCAN's do, so it probably exaggerates differences between layers. The slab's free faces can set its gap. The melt's height is fixed by an assumed volume for each oxide, which the added thickness mostly repeats.", "note": "This is one small glass. Its step scatters from glass to glass by 0.6 to 1.2 V, depending on the layer, so only the mean of many is a prediction. A state's shares are as the DFT code divides it among the atoms, and another division would give other shares.", "zero_of_the_shifts": "The blank only adds HfO₂ to HfO₂, which should shift nothing, yet its vacuum step lies 0.26 ± 0.05 V from that of the stack with no layer, for an unknown cause. So the zero of these shifts is unsure by about that much, and those from the blank were mostly more negative than the measured ones.", "threshold_shift_of_all_cells_V": {"mean": -0.796, "standard_error": 0.076, "cells": 125, "mean_from_the_stack_with_no_layer": -0.512}, "r2SCAN": {"vacuum_step_hafnia_less_silica_eV": -1.221, "slab_gap_eV": 3.659, "highest_filled_state_shares": {"Si": 0.0, "O": 0.92, "Hf": 0.04, "Ta": 0.0, "Po": 0.04}, "lowest_empty_state_shares": {"Si": 0.02, "O": 0.43, "Hf": 0.02, "Ta": 0.16, "Po": 0.36}, "threshold_shift_V": -0.258, "largest_force_left_eV_per_angstrom": 0.275, "dopants": {"Po": {"effective_coordination_number": 4.29, "oxygen_bond_angstrom": 2.141, "share_of_its_oxygens_on_Si": 0.29, "share_of_its_oxygens_on_Hf": 0.53}, "Ta": {"effective_coordination_number": 5.66, "oxygen_bond_angstrom": 1.982, "share_of_its_oxygens_on_Si": 0.09, "share_of_its_oxygens_on_Hf": 0.73}}, "Si_O_Si_bridges": 44, "oxygens_on_one_Si": 8, "O_O_bonds": 0}, "structure_from_the_learned_potentials": {"cell_angstrom": [10.5, 10.5, 30.0], "elements": "Si O Si O O O O O O Si O O Si O O O Si O O O Si O O O Si O O O O O Si O Si Si Si Si Si Si O O O O O Si Si O O O Si O O Si O Si Si O O Si O Si O O O O Si O O O O O Si O O Hf O O O O O O O O Hf Hf O Hf O O Hf O O O O O O O O O Hf Hf Hf Hf Hf Hf Hf O Hf O O O O O Hf Hf Hf Hf O O O Hf O O O Hf O O O Hf O O O O O Hf Hf O O O O Hf O Hf O O O Ta Ta O O Po O Po O O O O Po O Ta O O Ta O O O O Po O O O", "tags": "00101001100001000111111100000101000011100011011011010110011001000110111021122122111211212121211222121211122111121121221122221122221212211212122111111111111111111111111111", "positions_angstrom": [[4.132, 8.754, 6.102], [2.688, 8.373, 5.4], [10.204, 9.27, 13.766], [7.721, 10.191, 6.463], [5.26, 0.653, 12.331], [3.812, 10.216, 6.71], [1.936, 1.716, 6.221], [4.124, 2.367, 10.501], [10.403, 1.466, 16.985], [5.612, 3.394, 6.814], [0.353, 2.418, 8.31], [10.269, 0.332, 6.816], [8.254, 7.881, 8.638], [9.42, 3.007, 10.456], [8.756, 3.938, 8.073], [3.432, 5.638, 8.52], [9.342, 2.672, 8.904], [1.904, 1.057, 11.06], [1.576, 6.057, 10.181], [6.364, 1.395, 10.044], [4.577, 8.028, 11.108], [5.964, 4.014, 10.849], [7.654, 10.131, 11.319], [1.958, 3.463, 9.991], [0.407, 1.832, 6.772], [3.043, 1.366, 8.49], [9.001, 9.326, 8.62], [4.945, 4.82, 6.391], [0.233, 7.231, 5.722], [9.492, 8.742, 12.389], [9.237, 6.753, 6.16], [3.298, 7.937, 10.096], [8.638, 3.799, 6.446], [2.546, 6.866, 9.145], [3.883, 5.871, 6.965], [1.753, 7.31, 6.248], [1.97, 4.716, 11.01], [7.219, 4.033, 13.616], [4.392, 8.19, 12.729], [9.83, 2.774, 5.945], [2.514, 5.866, 6.07], [5.71, 3.415, 8.418], [10.461, 2.029, 12.662], [1.333, 1.12, 12.615], [7.04, 8.724, 6.244], [7.778, 6.828, 19.246], [9.386, 10.157, 14.86], [8.46, 1.379, 8.426], [5.55, 2.782, 9.901], [0.98, 10.151, 13.207], [4.424, 7.41, 6.99], [8.092, 8.586, 11.611], [5.634, 8.903, 5.44], [5.122, 5.122, 11.682], [9.895, 3.383, 11.96], [9.16, 6.843, 7.783], [8.917, 5.226, 5.732], [2.667, 2.004, 9.957], [8.127, 7.642, 10.244], [3.354, 1.25, 6.922], [6.888, 8.104, 7.766], [0.69, 4.426, 12.021], [7.098, 3.296, 6.149], [4.581, 2.198, 6.41], [8.854, 0.055, 7.576], [2.429, 1.863, 13.595], [6.718, 2.47, 13.783], [1.863, 7.658, 7.867], [6.998, 7.97, 12.618], [5.294, 6.558, 10.959], [6.146, 0.148, 11.068], [8.114, 7.74, 5.498], [9.222, 1.52, 24.545], [4.215, 3.519, 17.177], [0.054, 5.033, 20.765], [6.413, 1.518, 24.596], [9.223, 5.022, 24.543], [8.108, 8.6, 20.968], [1.483, 3.269, 22.784], [3.979, 8.519, 24.546], [8.073, 4.84, 20.8], [3.009, 1.57, 21.025], [1.28, 1.635, 18.406], [0.018, 10.267, 24.172], [0.107, 4.313, 15.676], [4.254, 3.19, 20.51], [3.974, 1.525, 24.541], [7.255, 7.406, 15.135], [7.851, 1.52, 23.073], [5.558, 3.234, 18.787], [4.014, 6.768, 22.587], [5.362, 8.592, 20.808], [9.229, 8.521, 24.546], [4.245, 3.417, 15.055], [5.406, 5.119, 20.441], [3.97, 5.022, 24.547], [6.412, 5.018, 24.597], [4.008, 3.276, 22.587], [9.177, 10.357, 16.842], [5.268, 6.769, 24.172], [6.759, 8.617, 19.367], [2.602, 5.02, 23.071], [9.479, 6.822, 20.442], [1.52, 4.984, 19.396], [4.28, 6.779, 20.453], [6.734, 3.27, 22.783], [0.02, 6.769, 24.168], [5.178, 1.705, 16.957], [2.826, 4.935, 21.006], [8.279, 1.512, 21.042], [0.173, 1.45, 20.161], [9.26, 3.268, 22.589], [6.955, 4.885, 19.013], [4.129, 10.389, 20.398], [7.85, 5.02, 23.072], [9.418, 10.346, 20.456], [9.262, 10.268, 22.588], [1.164, 5.02, 24.594], [7.606, 1.088, 16.885], [9.387, 3.174, 20.412], [1.163, 1.518, 24.6], [6.42, 8.521, 24.598], [6.737, 10.268, 22.78], [5.263, 3.27, 24.17], [8.506, 5.147, 17.548], [8.901, 8.346, 17.115], [6.738, 6.771, 22.786], [5.27, 10.268, 24.171], [1.487, 10.27, 22.784], [4.013, 10.266, 22.589], [2.328, 2.519, 16.597], [9.263, 6.771, 22.586], [0.207, 9.954, 18.415], [2.606, 8.52, 23.072], [2.599, 1.52, 23.073], [5.452, 1.466, 20.378], [7.956, 2.952, 18.874], [1.489, 6.771, 22.778], [0.1, 8.612, 20.579], [0.014, 3.268, 24.172], [2.921, 5.18, 16.526], [7.855, 8.52, 23.074], [1.17, 8.518, 24.595], [2.779, 8.456, 20.632], [0.282, 3.487, 18.723], [5.801, 8.174, 14.133], [4.004, 6.718, 17.146], [2.555, 8.097, 17.554], [5.988, 5.026, 13.097], [2.114, 3.66, 14.917], [2.927, 3.25, 18.91], [8.989, 3.448, 16.509], [3.458, 4.859, 11.779], [5.206, 7.455, 18.562], [3.152, 6.125, 18.922], [5.502, 10.193, 18.707], [9.088, 6.864, 15.781], [0.577, 6.817, 18.985], [6.421, 1.389, 18.387], [4.588, 7.455, 15.508], [5.954, 9.913, 14.665], [1.537, 8.683, 19.044], [5.368, 5.243, 17.366], [8.03, 10.286, 18.942], [5.361, 9.329, 10.502], [0.036, 7.885, 14.59], [5.061, 1.375, 14.241], [7.751, 4.539, 15.062], [8.569, 3.984, 12.674], [2.584, 10.484, 19.003]]}, "structure_after_r2SCAN": {"cell_angstrom": [10.5, 10.5, 30.0], "elements": "Si O Si O O O O O O Si O O Si O O O Si O O O Si O O O Si O O O O O Si O Si Si Si Si Si Si O O O O O Si Si O O O Si O O Si O Si Si O O Si O Si O O O O Si O O O O O Si O O Hf O O O O O O O O Hf Hf O Hf O O Hf O O O O O O O O O Hf Hf Hf Hf Hf Hf Hf O Hf O O O O O Hf Hf Hf Hf O O O Hf O O O Hf O O O Hf O O O O O Hf Hf O O O O Hf O Hf O O O Ta Ta O O Po O Po O O O O Po O Ta O O Ta O O O O Po O O O", "tags": "00101001100001000111111100000101000011100011011011010110011001000110111021122122111211212121211222121211122111121121221122221122221212211212122111111111111111111111111111", "positions_angstrom": [[4.132, 8.754, 6.102], [2.688, 8.373, 5.4], [10.256, 9.231, 13.594], [7.721, 10.191, 6.463], [5.473, 0.501, 12.27], [3.812, 10.216, 6.71], [1.936, 1.716, 6.221], [4.14, 2.29, 10.528], [10.609, 1.4, 16.511], [5.612, 3.394, 6.814], [0.353, 2.418, 8.31], [10.269, 0.332, 6.816], [8.254, 7.881, 8.638], [9.43, 3.024, 10.444], [8.756, 3.938, 8.073], [3.432, 5.638, 8.52], [9.342, 2.672, 8.904], [1.804, 1.072, 10.941], [1.59, 6.083, 10.204], [6.403, 1.392, 9.971], [4.664, 8.047, 10.954], [5.956, 3.981, 10.836], [7.812, 10.109, 11.13], [2.045, 3.505, 9.93], [0.407, 1.832, 6.772], [3.043, 1.366, 8.49], [9.001, 9.326, 8.62], [4.945, 4.82, 6.391], [0.233, 7.231, 5.722], [9.648, 8.63, 12.203], [9.237, 6.753, 6.16], [3.34, 7.962, 10.02], [8.638, 3.799, 6.446], [2.546, 6.866, 9.145], [3.883, 5.871, 6.965], [1.753, 7.31, 6.248], [2.018, 4.726, 10.977], [7.257, 4.055, 13.556], [4.452, 8.291, 12.546], [9.83, 2.774, 5.945], [2.514, 5.866, 6.07], [5.71, 3.415, 8.418], [10.413, 2.025, 12.634], [1.293, 1.138, 12.507], [7.04, 8.724, 6.244], [7.827, 6.815, 18.872], [9.269, 10.134, 14.514], [8.46, 1.379, 8.426], [5.548, 2.749, 9.886], [1.021, 10.164, 13.114], [4.424, 7.41, 6.99], [8.204, 8.575, 11.502], [5.634, 8.903, 5.44], [5.167, 5.137, 11.642], [9.908, 3.404, 11.936], [9.16, 6.843, 7.783], [8.917, 5.226, 5.732], [2.677, 2.01, 9.933], [8.152, 7.56, 10.212], [3.354, 1.25, 6.922], [6.888, 8.104, 7.766], [0.756, 4.383, 11.99], [7.098, 3.296, 6.149], [4.581, 2.198, 6.41], [8.854, 0.055, 7.576], [2.427, 1.936, 13.365], [6.775, 2.485, 13.596], [1.863, 7.658, 7.867], [7.103, 8.062, 12.552], [5.33, 6.547, 10.87], [6.276, 0.096, 10.943], [8.114, 7.74, 5.498], [9.477, 1.535, 24.034], [4.358, 3.605, 16.716], [0.273, 5.033, 20.212], [6.668, 1.533, 24.085], [9.478, 5.038, 24.032], [8.374, 8.664, 20.378], [1.738, 3.284, 22.273], [4.233, 8.534, 24.036], [8.298, 4.867, 20.34], [3.24, 1.572, 20.5], [1.529, 1.66, 17.887], [0.272, 10.282, 23.661], [0.238, 4.355, 15.143], [4.41, 3.228, 20.025], [4.228, 1.54, 24.03], [7.128, 7.307, 15.029], [8.105, 1.535, 22.562], [5.71, 3.257, 18.295], [4.269, 6.783, 22.076], [5.663, 8.678, 20.269], [9.484, 8.536, 24.035], [4.374, 3.532, 14.666], [5.575, 5.163, 19.961], [4.225, 5.038, 24.036], [6.667, 5.033, 24.086], [4.263, 3.291, 22.076], [9.252, 10.428, 16.472], [5.522, 6.784, 23.661], [7.037, 8.683, 18.734], [2.857, 5.035, 22.56], [9.657, 6.813, 19.935], [1.732, 5.03, 18.85], [4.593, 6.926, 20.001], [6.988, 3.285, 22.272], [0.275, 6.784, 23.657], [5.323, 1.766, 16.44], [2.991, 4.83, 20.487], [8.548, 1.527, 20.548], [0.403, 1.512, 19.619], [9.514, 3.283, 22.078], [7.106, 4.899, 18.585], [4.357, 10.404, 19.884], [8.105, 5.035, 22.561], [9.656, 10.362, 19.969], [9.517, 10.283, 22.077], [1.418, 5.035, 24.083], [7.805, 1.287, 16.41], [9.603, 3.193, 19.929], [1.418, 1.533, 24.089], [6.674, 8.536, 24.087], [6.991, 10.283, 22.269], [5.517, 3.285, 23.659], [8.795, 5.222, 17.281], [8.607, 8.462, 16.917], [6.993, 6.786, 22.275], [5.525, 10.283, 23.66], [1.741, 10.285, 22.273], [4.268, 10.281, 22.078], [2.467, 2.546, 16.129], [9.518, 6.786, 22.075], [0.289, 9.868, 18.011], [2.86, 8.536, 22.561], [2.854, 1.535, 22.562], [5.69, 1.489, 19.876], [8.113, 2.997, 18.454], [1.744, 6.786, 22.267], [0.374, 8.586, 20.181], [0.268, 3.283, 23.662], [2.933, 5.203, 16.341], [8.11, 8.535, 22.562], [1.424, 8.533, 24.084], [3.052, 8.55, 20.173], [0.414, 3.537, 18.097], [5.815, 8.247, 13.967], [4.064, 6.789, 16.784], [2.622, 8.152, 17.05], [6.067, 5.089, 13.026], [2.23, 3.761, 14.51], [3.071, 3.262, 18.428], [9.322, 3.464, 16.279], [3.493, 4.875, 11.769], [5.349, 7.59, 18.034], [3.256, 6.352, 18.614], [5.677, 10.251, 18.145], [8.996, 6.906, 15.643], [0.67, 6.852, 18.451], [6.585, 1.446, 17.926], [4.468, 7.375, 15.049], [5.915, 9.928, 14.701], [1.706, 8.692, 18.624], [5.462, 5.317, 16.987], [8.177, 10.488, 18.486], [5.509, 9.286, 10.316], [0.053, 7.952, 14.562], [5.166, 1.378, 14.11], [7.784, 4.473, 15.024], [8.621, 4.079, 12.628], [2.742, 10.496, 18.494]]}, "run_times": ["melt and quench of 2 cells with the learned potential PET-MAD, 64 runs (170 atoms): 2,126 to 9,686 s each on 4 vCPUs (AMD EPYC, Intel Xeon).", "r²SCAN relaxation, 126 runs (170 atoms): 477 to 2,727 s each on 16 vCPUs (AMD EPYC, Intel Xeon).", "HSE06 single point, 4 runs (170 atoms): 732 to 1,342 s each on 16 vCPUs (AMD EPYC, Intel Xeon)."]}